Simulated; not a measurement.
{"formula": "Sc3S4", "space_group": "Cmmm", "property": "optical response and colour of a metal", "method": {"name": "r²SCAN", "program": "dft", "known_error": "In our tests on 21 metals, its reflectance near 633 nm missed the measured one by 4 percentage points in the median, but by 19 to 28 in copper, TiN and AuAl₂, and in an earlier test by 38 in VN."}, "notes": ["The spectrum is that of independent particles, without local fields or spin–orbit coupling. The free electrons' damping isn't calculated, but taken as 0.1 eV. The transitions between bands are smeared by 0.1 eV, and their lifetimes, which would smooth peaks and dips, are left out.", "A reflectance is a flat surface's at normal incidence, and the colour is that of its mirror reflection in daylight. They and ε are means over polarisations. The film is free-standing and has that mean ε, and the sunlight is AM1.5G. The sphere is far smaller than the wavelength, and a value for a range is a mean over photon energy.", "The lowest plasmon is taken as the first energy at which ε₁ rises through zero with an ε₂ under 2, or under 5 if that zero is sharp. The strongest peak of energy loss can lie far higher."], "structure": {"cell": {"a": 7.402, "b": 10.25, "c": 3.679}, "sites": [["Sc", "2a", 0, 0, 0], ["Sc", "4f", 0.25, 0.25, 0.5], ["S", "4h", 0.2425, 0, 0.5], ["S", "4i", 0, 0.2527, 0]], "relaxed_in": "r²SCAN", "starting_structure": "a calculated one from the Alexandria database"}, "values": {"unscreened_plasma_energy_of_free_electrons_eV": 3.66, "least_unscreened_plasma_energy_over_polarisations_eV": 3.29, "polarisation_of_plasmon_and_onset": "along c", "lowest_plasmon_eV": 1.39, "interband_onset_eV": 2.65, "width_of_clear_window_above_plasmon_eV": 1.26, "reflectance_percent": {"450 nm": 27, "550 nm": 17, "633 nm": 12, "650 nm": 11}, "permittivity_at_633_nm": {"ε1": 4.1, "ε2": 0.73}, "interband_ε2": {"0.5 eV": 0.48, "0.75 eV": 0.17, "1 eV": 0.13, "1.25 eV": 0.28, "1.5 eV": 0.84, "2 eV": 0.48, "3 eV": 4.6, "5 eV": 7.7}, "colour_CIELAB": {"L*": 48, "a*": -3, "b*": -17, "C*": 18}, "sunlight_absorbed_by_an_opaque_piece_percent": 66, "daylight_through_a_10_nm_film_percent": 88, "width_of_hyperbolic_range_eV": 0.11, "absorption_of_a_small_sphere_in_water_um2_per_um3": {"400 to 700 nm": 3.7, "700 to 1350 nm": 20}, "mean_interband_ε2_from_800_to_2500_nm": 0.32}, "ground_state": {"method": "r²SCAN", "program": "dft", "energy_above_hull_meV_per_atom": 6, "magnetic_order": "none"}, "notes_on_the_results": {"notes": ["The free electrons' plasma energy is 3.66 eV (3.8 along a, 3.3 along b and 3.9 along c). The plasmon is given for light polarised along c, where the crystal conducts best. With the transitions between bands, the lowest plasmon lies at 1.39 eV, where that polarisation's ε₁ rises through zero and ε₂, with the free electrons' part, is 1.2. By axis, the lowest plasmons are: 1.41 eV along a, 1.14 eV along b and 1.39 eV along c.", "Up to 8 eV, the mean ε₂ of the transitions between bands has local peaks of 1.0 at 1.7 eV, 7.0 at 3.4 eV and 8.1 at 5.9 eV. For light polarised along c, the ε₂ of the transitions between bands first reaches 1 at 2.65 eV. It stays under 1 from the plasmon up to 2.65 eV, which is a clear window of 1.26 eV.", "At 633 nm, depending on the polarisation, it reflects 9% along a, 16% along b and 10% along c, a contrast of 8 points by the unrounded values.", "Between 0.5 and 5 eV, a small sphere of it in water absorbs with its most prominent peak at 1.18 eV, where its cross-section for each volume is 81 μm² per μm³ and ε is −3.5 + 1.0i for the polarisation that absorbs most. The sphere's plasmon needs ε₁ near −3.5 and a small ε₂.", "From 1.21 eV to 1.32 eV the crystal is hyperbolic: ε₁ is negative for one polarisation and positive for another, and in both larger in size than ε₂. The loss matters least at 1.27 eV, where ε is −1.8 + 0.93i along a, 1.8 + 0.96i along b and −1.7 + 0.99i along c. Its lower end is set by the positive ε₁, and just beyond it ε is 0.91 + 0.95i along b. Its upper end is set by the negative ε₁, and just beyond it ε is −0.94 + 0.97i along a.", "The remaining notes are on the crystal's structure and ground state.", "The crystal lies 6 meV per atom above another structure of this formula, one built by analogy with a form of Sc₃Se₂S₂, in space group C2/m."]}, "run_times": {"this_property": ["r²SCAN single point with independent-particle optics (7 atoms, 432 k-points, 56 empty bands): 11 min on 4 vCPUs (AMD EPYC)."]}}